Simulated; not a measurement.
{"formula": "NiSi", "space_group": "Pnma", "property": "dilute substitutional solute", "of": {"solute": "Co"}, "method": {"name": "r²SCAN supercell, relaxed in a fixed cell and corrected for its strain", "program": "dft", "known_error": "In pure non-magnetic metals, plain r²SCAN missed 22 measured heats of solution by 0.13 eV on average and up to 0.5, 32 changes of volume by 0.6 Å³ and up to 3.8, with transition metals' the worst, and 18 bindings with a vacancy by 0.07 eV and up to 0.2, and all three heats at saturation were 0.3 to 0.7 eV too high; no compound was checked."}, "notes": ["One atom of Co took the place of one of Ni or Si in a supercell of 64 atoms that repeats every 10.1 Å, and the atoms were relaxed in the fixed cell. Each of two unlike sites was calculated.", "No site between the atoms was calculated. Each relaxation kept its starting symmetry, so a lower form with less would have been missed. Zero-point motion and the entropy of vibrations are left out."], "caution": "The crystal's structure or ground state is in some doubt; see the notes after the results.", "structure": {"cell": {"a": 5.104, "b": 3.354, "c": 5.558}, "sites": [["Ni", "4c", 0.0078, 0.25, 0.1888], ["Si", "4c", 0.1787, 0.25, 0.5841]], "relaxed_in": "r²SCAN", "starting_structure": "a measured one from the Crystallography Open Database"}, "values": {"replaces": "Ni", "heat_of_solution_from_its_element_eV": -0.83, "chemical_potential_of_the_replaced_atom_for_that_heat_from_its_element_eV": -0.85, "heat_of_solution_at_saturation_eV": 0.02, "change_of_volume_Å3_per_solute_atom": -1.1}, "ground_state": {"method": "r²SCAN", "program": "dft", "energy_above_hull_meV_per_atom": 0, "magnetic_order": "none"}, "notes_on_the_results": {"notes": ["Its heat of solution on Ni is −0.83 eV, counted from ferromagnetic fcc Co (space group Fm-3m, lower in r²SCAN than its usual form), so dissolving it gives off heat. That is for the growth of the host that favours the solute most, with a chemical potential, counted from the element at 0 K, of −0.85 eV for Ni, in equilibrium with solid NiSi₂ from the Materials Project. It would be 1.27 eV on Si, in the growth that favours each. At saturation the heat on Ni is 0.02 eV, with chemical potentials, counted from the elements at 0 K, of −0.64 eV for Co and −0.64 eV for Ni, in equilibrium with solid CoSi from the Materials Project. With little or no cost even then, it may dissolve far beyond the dilute limit, or form a compound that isn't listed. r²SCAN puts the magnetic metal Co too low in energy beside many of its compounds, so a heat that is counted from it may be some tenths of an eV too high, above all where the solute loses its moment.", "Relaxing moves the nearest atoms: 6 Si by 0.03 Å inwards on average; 4 Ni by 0.01 Å outwards on average. By the cell's stress and the host's bulk modulus, each atom of Co would shrink the crystal by 1.1 Å³, or 9% of a mean atom's volume. The Co has next to no moment.", "The remaining notes are on the crystal's structure and ground state.", "Learned potentials relaxed some other structures of this formula and put them higher, and DFT didn't calculate them, so one may still be lower."]}, "run_times": {"this_property": ["Choice of a supercell: 2 s on 16 vCPUs (Intel Xeon).", "r²SCAN single point, 6 runs: from 8 s (8 atoms, 1,536 k-points) to 8.7 min (64 atoms, 192 k-points, spin-polarised) on 16 vCPUs (AMD EPYC), summing to 16 min.", "r²SCAN single point (8 atoms, 1,536 k-points): 13 s on 4 vCPUs (AMD EPYC).", "r²SCAN relaxation in a fixed cell, 5 runs (64 atoms, 3×3×3 k-mesh): from 45 s (4 steps) to 3.5 min (spin-polarised, 5 steps) on 16 vCPUs (AMD EPYC), summing to 7.3 min.", "Together these used 6.3 vCPU-hours.", "Its runs, timed or not, include those on the perfect crystal, but not any shared ones behind its elements' energies and its competing phases."]}}